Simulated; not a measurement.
{"formula": "Na6MgS4", "space_group": "P6_3mc", "property": "point defect", "of": {"defect": "interstitial Na"}, "method": {"name": "r²SCAN supercell at one k-point, searched from several starting structures in PBEsol, corrected for its size, and set against HSE06's band edges", "program": "VASP 6.6.1, with our DFT code for the band edges and the permittivity, and pydefect 0.10.1 for the correction"}, "notes": ["Charges from +1 to −1 were calculated, in a supercell of 66 atoms whose images lie 11.4 Å apart. There, at one mean-value k-point, away from Γ, VASP relaxed six defect structures with PBEsol, and then, with r²SCAN, the best at each charge that the defect held. A relaxation stops, often at its first step in the second functional, once it is predicted to gain under 4 meV more in the first or 8 meV in the second, and that gain is counted. One that runs out of steps may have up to 50 meV left. The size correction (after Kumagai and Oba) uses a static permittivity of 7.9.", "Aligned by the mean electrostatic potential, HSE06's valence-band top lies 0.42 eV below r²SCAN's, and its conduction-band bottom 0.04 eV below r²SCAN's, whose gap is 3.18 eV with the supercell's settings. Unless it is said below, a deep level stays put while those edges move, so its depth changes by that edge's shift.", "Only its likeliest places were calculated, so a lower one may have been missed. Only the nearest neighbours are listed, so longer bonds may be left out. HSE06 often makes so wide a gap too narrow, by a few tenths of an eV or, in the widest, by over 2 eV, so levels may lie further from one edge or both than is given, and one just inside the true gap may be missed. The edges' error also passes into the formation energies of charged states, and of those with a shallow or localised carrier.", "The remaining notes are on the crystal's structure and ground state.", "The gap in r²SCAN is typically 20 to 30% too narrow, by our tests."], "values": {"host_band_gap_eV": 3.56, "stable_charges": [1, 0], "transition_levels": [{"charges": "+1/0", "above_valence_band_eV": 3.49, "below_conduction_band_eV": 0.07, "kind": "shallow donor"}], "formation_energy_with_fermi_level_at_valence_band_top_eV": {"+1": -2.29, "0": 1.21}, "formation_energy_with_fermi_level_in_mid_gap_eV": -0.51, "growth_for_these_energies": {"favours_the_defect": "most", "chemical_potentials_from_elements_at_0_K_eV": {"Na": -0.18}, "in_equilibrium_with": ["elemental Mg", "solid Na₂S from the Materials Project"]}, "opposite_growth": {"chemical_potentials_from_elements_at_0_K_eV": {"Na": -1.83}, "in_equilibrium_with": ["solid Na₂Mg₂S₃ from OQMD", "solid Na₂S₂ from the Materials Project"], "adds_to_formation_energy_eV": 1.66}}, "structure": {"cell": {"a": 9.001, "c": 6.933}, "sites": [["Na", "6c", 0.146, 0.854, 0], ["Na", "6c", 0.467, 0.533, 0.3301], ["Mg", "2b", "1/3", "2/3", 0.713], ["S", "2b", "1/3", "2/3", 0.0632], ["S", "6c", 0.1856, 0.8144, 0.6041]], "relaxed_in": "r²SCAN", "starting_structure": "a guess, made by putting other elements into another crystal's structure, and relaxing or resizing it with learned potentials"}, "ground_state": {"method": "r²SCAN", "program": "our DFT code", "energy_above_hull_meV_per_atom": 0, "magnetic_order": "none"}, "notes_on_the_results": {"notes": ["The level (+1/0) is shallow: no deeper state of its electron was found by a search that began in PBEsol, and a hydrogen-like model with a calculated band mass of 0.32 free-electron masses binds it by roughly 0.069 eV.", "At a charge of +1, it has 6 S at 2.99 to 3.49 Å and 6 Na at 3.10 to 3.21 Å.", "From its element at 0 K, whatever else that would form, it costs 0.18 eV less.", "With the Fermi level less than 2.29 eV above the valence-band top its energy is below zero, so it would form until it had pushed the Fermi level back."], "on_the_method": {"known_error": "This sort of defect wasn't checked systematically, but donors' levels deeper than 0.1 eV were 0.4 eV from measured ones on average, and anion vacancies' 0.6 eV; formation energies were 0.5 eV off for Schottky and Frenkel pairs, nearly all in halides, and a like calculation of neutral oxygen vacancies was 0.8 eV off."}}, "run_times": {"this_property": ["Our DFT code, r²SCAN single point (22 atoms, 36 k-points): 21 s on 4 vCPUs (Intel Xeon).", "Our DFT code, HSE06 single point (22 atoms, 12 k-points): 41 s on 16 vCPUs (Intel Xeon).", "Our DFT code, r²SCAN single point with band energies (22 atoms, 80 k-points, bands at 4 k-points): 26 s on 4 vCPUs (Intel Xeon).", "Our DFT code, r²SCAN DFPT Γ-point phonons, permittivity and Born charges with their ground state (22 atoms, 36 k-points, further k-points of its own for the field's response): 86 s on 16 vCPUs (Intel Xeon).", "pydefect, finite-size charge corrections, 6 runs: 2 to 3 s each on 4 vCPUs (AMD EPYC), summing to 17 s.", "Its runs, timed or not, include those on the perfect crystal, and any on an element, but not those behind its hull of competing phases."]}}